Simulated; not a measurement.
{"formula": "Ti3Mo2Pt", "space_group": "P4/mmm", "property": "electric field gradients and quadrupole couplings", "method": {"name": "r²SCAN", "program": "dft", "known_error": "These runs use's own PAW data, which differ from the ground state's."}, "notes": ["The gradients are for atoms at rest. Vzz is the tensor's principal value of largest size. A coupling is the size of eQVzz/h, for the isotope's tabulated quadrupole moment Q (Stone, IAEA, INDC(NDS)-0833, 2021). A site's number counts its element's sites in the structure's order.", "Spin–orbit coupling is left out, which can move the gradients at and beside Pt. In our tests it moved some heavy elements' by next to nothing, and Bi's in Bi₂Se₃ by over half.", "We haven't compared a gradient at Pt with measurement, so the known error doesn't cover it."], "caution": "Some of these results are doubtful; see the notes after them.", "values": {"sites": {"Ti1": {"Vzz_1e21_V_per_m2": 0.28, "asymmetry": 0.0, "isotope": "49Ti", "quadrupole_coupling_size_MHz": 1.68, "highest_NQR_line_MHz": 0.359}, "Ti2": {"Vzz_1e21_V_per_m2": 0.91, "asymmetry": 0.0, "isotope": "49Ti", "quadrupole_coupling_size_MHz": 5.46, "highest_NQR_line_MHz": 1.17}, "Mo": {"Vzz_1e21_V_per_m2": 3.49, "asymmetry": 0.0, "isotope": "95Mo", "quadrupole_coupling_size_MHz": 1.86, "highest_NQR_line_MHz": 0.557}, "Pt": {"Vzz_1e21_V_per_m2": -26.1, "asymmetry": 0.0, "Vzz_axis": "along c"}}}, "structure": {"cell": {"a": 3.171, "c": 9.338}, "sites": [["Ti", "1a", 0, 0, 0], ["Ti", "2g", 0, 0, 0.3294], ["Mo", "2h", 0.5, 0.5, 0.1688], ["Pt", "1d", 0.5, 0.5, 0.5]], "relaxed_in": "r²SCAN", "starting_structure": "a calculated one from the Alexandria database"}, "ground_state": {"method": "r²SCAN", "program": "dft", "energy_above_hull_meV_per_atom": 81, "magnetic_order": "none"}, "notes_on_the_results": {"notes": ["By Löwdin's projections in the DFT code, Pt's d orbitals hold 8.96 electrons, and dxy + dx²−y² − (dxz + dyz)/2 − dz² is +0.06, with z along the axis of Vzz. These counts move charge from anions to cations, so they compare only between sites with like neighbours, and to about 0.03 electron. A positive imbalance makes Vzz more positive, but uneven p orbitals, which aren't counted, often outweigh it.", "The gradient at Pt is what is left of large parts that cancel.", "At Ti1, Ti2 and Mo, a coarser mesh of k-points may change the gradient by up to a quarter, or by 0.04 × 10²¹ V/m² where it is small."]}, "run_times": {"this_property": ["r²SCAN single point with electric field gradients (6 atoms, 4,056 k-points): 29 s on 4 vCPUs (Intel Xeon).", "r²SCAN single point with electric field gradients on a coarser k-mesh as a check (6 atoms, 1,960 k-points): 42 s on 4 vCPUs (Intel Xeon).", "r²SCAN single point (6 atoms, 968 k-points): 11 s on 4 vCPUs (Intel Xeon).", "Together these used 5.5 vCPU-minutes."]}}